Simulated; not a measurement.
{"formula": "NaIrF6", "space_group": "C2/m", "property": "relaxed structure and formation energy", "method": {"name": "r²SCAN", "program": "our DFT code", "known_error": "On oxides and halides in our tests, it missed measured formation enthalpies by 0.07 eV per atom and volumes by 1% on average. Its competing phases and elements may have used any of our builds. Put on one zero, their energies agreed within 0.13 meV per atom in nine of ten, but about one magnetic run in fifty ended in another state."}, "notes": ["A learned potential took the relaxation's first steps, and DFT finished it. No distortion of lower symmetry was looked for, except any that an order of spins or orbitals brings, so the crystal may be unstable against one.", "The values with spin–orbit coupling rest on a further run, with no atom moved and the spins started along c. All the others leave it out. In our tests on six compounds, our DFT code and VASP differed by 0.01 eV per atom on average in the coupling's effect on the formation energy.", "The hull is built from a list of measured and predicted phases of these elements, in the same method. Most of those were relaxed by a learned potential and then loosely by DFT, which in a few left the potential's cell as it was.", "In our tests the cohesive energies of 22 transition metals missed by 0.4 eV per atom on average, and a compound carries its elements' errors in proportion.", "A label such as F1 counts that element's sites, in the structure's order.", "The formation energy is relative to bcc Na, fcc Ir and F₂ molecules.", "Its gap is called direct or indirect in the zone of the magnetic cell, which is 4 times as large as the crystal's primitive cell and folds its bands.", "The magnetic orders were compared without spin–orbit coupling, which is strong on Ir, and can change which is lowest.", "r²SCAN can choose the wrong magnetic order, or give one to a crystal that really has none."], "caution": "Some of these results are doubtful; see the notes after them.", "structure": {"cell": {"a": 9.503, "b": 5.935, "c": 5.499, "beta": 124.37}, "sites": [["Na", "2a", 0, 0, 0], ["Ir", "2d", 0, 0.5, 0.5], ["F", "4i", 0.2733, 0, 0.4031], ["F", "8j", 0.0602, 0.2725, 0.7802]], "relaxed_in": "r²SCAN", "before_relaxation": {"source": "a calculated one from the Alexandria database", "space_group": "Fm-3m", "cell": {"a": 8.421}, "sites": [["Na", "4a", 0, 0, 0], ["Ir", "4b", 0.5, 0.5, 0.5], ["F", "24e", 0.2728, 0, 0]]}}, "values": {"formation_energy_eV_per_atom": -2.074, "energy_above_hull_meV_per_atom": 5, "cohesive_energy_eV_per_atom": 3.76, "band_gap_eV": 0.45, "gap_is_direct": true, "least_direct_gap_eV": 0.45, "density_g_per_cm3": 4.27, "volume_Å3_per_atom": 16.0, "magnetic_order": "antiferromagnetic", "kind_of_order_is_decided_in_this_method": false, "net_moment_μB_per_formula_unit": 0.0, "formation_energy_with_spin_orbit_eV_per_atom": -2.1, "band_gap_with_spin_orbit_eV": 0.42, "dimensions_of_bonding": 3, "is_polar": false, "nearest_neighbours_Å": {"Ir–F": 1.88, "Na–F": 2.27}, "neighbours": {"Na": "6 F (2 at 2.27 and 4 at 2.28 Å) [NaF₆ octahedron]", "Ir": "6 F (4 at 1.88 and 2 at 1.91 Å) [IrF₆ octahedron]", "F1": "1 Ir at 1.91 Å and 1 Na at 2.27 Å", "F2": "1 Ir at 1.88 Å and 1 Na at 2.28 Å"}, "shortest_distances_of_other_pairs_Å": {"Na–Ir": 3.92}, "lowest_mixture_of_other_formulas": [{"formula": "Na2IrF6", "space_group": "P4_2/mnm", "share_of_atoms": 0.562, "formation_energy_eV_per_atom": -2.352, "structure_is_from": "OQMD"}, {"formula": "IrF6", "space_group": "Pnma", "share_of_atoms": 0.438, "formation_energy_eV_per_atom": -1.634, "structure_is_from": "the Materials Project"}], "energy_above_that_mixture_meV_per_atom": -36}, "notes_on_the_results": {"notes": ["The crystal's relaxation began in space group Fm-3m with 8 atoms in the primitive cell, and didn't keep that symmetry.", "Through its 6 F, Na shares corners with 6 Ir. Through its 6 F, Ir shares corners with 6 Na.", "The crystal lies 5 meV per atom above another structure of this formula, one built by analogy with a form of LiIrF₆, in space group R-3. That structure has a formation energy of −2.080 eV per atom and 14.5 Å³ per atom, and is listed with 8 atoms in its primitive cell. On its own mesh of k-points, that structure's gap is 0.4 eV in r²SCAN (a full calculation may find another magnetic order, and a gap that differs by about 1 eV).", "The magnetic order is undecided, since the lowest states are too close to rank with confidence.", "The gap depends on the order: in r²SCAN and on the same k-points, another state, with a net moment of 2.0 μB per formula unit, has a gap that is 0.10 eV narrower.", "Spin–orbit coupling changes the gap by at most a third, and on average narrows the direct gaps by under a third of the least one, so the bands are taken not to be inverted by it. Its band edges weren't searched for again with spin–orbit coupling, so its gap with that may be too wide.", "Without a U, the gap in r²SCAN of a compound with moments on an open d shell can be several times too narrow.", "By the formula's charges, its Ir has four 5d electrons, and in an octahedron spin–orbit coupling usually leaves such an ion with no moment (J = 0). So the real crystal may well have no moments on Ir, and no order of them. In our tests K₂OsBr₆ and Ba₂YIrO₆ kept their moments even with the coupling, though both are really non-magnetic (Warzanowski et al., doi:10.1103/PhysRevB.108.125120, 2023; and Hammerath et al., arXiv:1707.06027, 2017)."]}, "run_times": {"relaxation_and_ground_state": ["The learned potential PET-MAD, first guess at the structure, which DFT may not use (8 atoms): 8 s on 4 vCPUs (AMD EPYC).", "Our DFT code, r²SCAN single point, 8 runs (spin-polarised): from 6 s (8 atoms, 128 k-points, light settings) to 22 s (8 atoms, 9×9×9 k-mesh) on 4 vCPUs (Intel Xeon), summing to 1.7 min.", "Our DFT code, r²SCAN relaxation (8 atoms, 7×7×7 k-mesh, spin-polarised, 5 steps): 8 s on 16 vCPUs (AMD EPYC).", "Our DFT code, r²SCAN single point, 6 runs: from 4 s (8 atoms, 5×5×5 k-mesh, light settings) to 27 s (16 atoms, 150 k-points, spin-polarised) on 4 vCPUs (Intel Xeon), summing to 82 s.", "Our DFT code, r²SCAN single point, 4 runs (32 atoms, spin-polarised): from 20 s (64 k-points, light settings) to 70 s (80 k-points) on 16 vCPUs (Intel Xeon), summing to 2.7 min.", "Our DFT code, r²SCAN relaxation, 3 runs (spin-polarised): from 14 s (16 atoms, 64 k-points, 7 steps) to 2.2 min (32 atoms, 36 k-points, 25 steps) on 16 vCPUs (Intel Xeon), summing to 2.8 min.", "Our DFT code, r²SCAN relaxation (8 atoms, 5×5×5 k-mesh, spin-polarised, 8 steps): 31 s on 4 vCPUs (Intel Xeon).", "Our DFT code, r²SCAN single point with band energies, 3 runs (32 atoms, spin-polarised): from 9 s (24 k-points, bands at 12 k-points) to 63 s (80 k-points, bands at 100 k-points) on 16 vCPUs, summing to 1.8 min.", "Our DFT code, r²SCAN+SOC single point with band energies (32 atoms, 24 k-points, bands at 12 k-points): 54 s on 16 vCPUs (Intel Xeon).", "Together these used 2.5 vCPU-hours."]}}